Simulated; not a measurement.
{"formula": "Ni2Cu3", "space_group": "R-3m", "property": "Bader charges", "method": {"name": "r²SCAN, with Bader's analysis of the density", "program": "our DFT code", "known_error": "In our tests on over 100 crystals, our DFT code's and VASP's mean charges of an element differed by 0.01 e in the median, and by about 0.3 e at most, in perchlorates, where our DFT code's match a calculation with all the electrons."}, "notes": ["A Bader charge is not an oxidation state: in a salt it's usually smaller, and in an alloy it also counts how the atoms share the space.", "Our own script averages the atoms' charges, and gives any maximum of the density on a bond between two like atoms of a non-metal or metalloid to those atoms.", "Electrons between the atoms, as in an electride, count as an atom's unless the density has a maximum there.", "The remaining notes are on the crystal's structure and ground state.", "r²SCAN can give a metal moments that are too large, or that the real one lacks, and can choose the wrong order."], "caution": "The crystal's structure or ground state is in some doubt; see the notes after the results.", "structure": {"cell": {"a": 2.495, "c": 30.722}, "sites": [["Ni", "6c", 0, 0, 0.1986], ["Cu", "3a", 0, 0, 0], ["Cu", "6c", 0, 0, 0.4012]], "relaxed_in": "r²SCAN", "starting_structure": "a calculated one from the Alexandria database"}, "values": {"mean_charges_e": {"Ni": -0.01, "Cu": 0.01}, "mean_basin_volumes_Å3": {"Ni": 10.9, "Cu": 11.1}}, "ground_state": {"method": "r²SCAN", "program": "our DFT code", "energy_above_hull_meV_per_atom": 25, "magnetic_order": "antiferromagnetic", "kind_of_order_is_decided_in_this_method": false}, "notes_on_the_results": {"notes": ["The remaining notes are on the crystal's structure and ground state.", "The magnetic order is undecided, since the lowest states are too close to rank with confidence."]}, "run_times": {"this_property": ["Our DFT code, r²SCAN single point with Bader charges (10 atoms, 800 k-points, spin-polarised): 35 s on 16 vCPUs (AMD EPYC)."]}}